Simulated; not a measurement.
{"subject": "Diffusion of one Cr adatom on Ni(111)", "series": ["Adatoms on Ni(111), in which the adatom changes", "Cr adatoms on metals' close-packed faces, in which the substrate's metal changes"], "substrate": "The cell has Ni₆₄ and one adatom, in 10.05 × 10.05 Å at 60°, and is 22.0 Å high. It was cut from the fcc crystal (a = 3.554 Å in RPBE), with close-packed rows along x, and its lowest 32 atoms are held. In RPBE the slab's moments of over 0.3 μB are all parallel. The clean slab was relaxed in each semilocal method, also from one random shake, which found nothing lower by over 0.02 eV. No other reconstruction was tried, whatever the real face does.", "method": {"RPBE": "Plane-wave PAW in the DFT code, with a cutoff of 420 eV (the middle of a smooth one), 3 × 3 k-points centred on Γ, Gaussian smearing of 0.15 eV extrapolated to zero, and a dipole correction. Spin is collinear, with a free moment. Each site and saddle is converged to 0.03 eV/Å on DFT's own forces, and each saddle's DFT curvature along its path is negative or nearly zero, unless a doubt says otherwise. Forces had an SCF tolerance of 1e-6 eV an atom, which is looser than the default. Each energy had the default, and the program's search for lower electronic states. In a magnetic slab that search keeps the order of the slab's moments.", "r²SCAN+rVV10": "Converged in the same way at its own lattice constant (-2.5%), with a cutoff of 510 eV. Its points began at RPBE's, and it had no search of its own for other sites or paths.", "search": "The learned potential PET-OMat-S v1.0.0, corrected to this case's 11 RPBE points, proposed the structures. From 6 unlike places it found 2 sites and traced 1 path between sites, and 4 exchanges with one surface atom, of which DFT followed the lowest if it came within about 0.6 eV of the hops. Every energy here is DFT's, but which sites a saddle joins, and the stability of each point in other directions, rest on that corrected potential. An exchange that DFT didn't follow can still end far below the adatom's lowest site.", "left_out": "The energies have no zero-point or thermal part, and no spin–orbit coupling. The cell is neutral, and the surface has no defects but those named."}, "known_errors": ["Against 87 measured barriers on flat faces, mostly of metals, r²SCAN+rVV10's median error is 26% (0.08 eV), more often too high than too low, which misses our mark of 20%. Between cases that share an adatom or a substrate and differ by over 0.1 eV, it has the right order in 169 of 186 pairs, with a mean error of 47% of the mean difference. The measurements have errors too, and those of different laboratories sometimes differ severalfold. On the 67 that all three have, the median errors are 25% in r²SCAN+rVV10, 26% in PBEsol and 19% in RPBE.", "Against 26 measured adsorption energies of metal atoms, nearly all on metals, r²SCAN+rVV10's median error is 26% (0.53 eV; always guessing the measured median gives 15%), and it binds too strongly in 21. That misses our mark of 10%.", "A harder search from other starts, begun on another potential, was made for 24 random cases of this sort. It changed none of 31 barriers by over 0.03 eV, and 2 more had a value in only one of the searches. Rearranged structures are only met by chance, and it met one over 0.1 eV below the usual search's lowest in 1 of those cases. In one its lowest site was 1.6 eV (20%) higher.", "In 15 random cases on flat metals, two more layers with a finer k-mesh and more vacuum changed barriers by a mean of 0.01 eV (2% of their mean size) and at most 0.03 eV, and adsorption energies by a mean of 0.04 eV (1% or less of their mean size) and at most 0.14 eV. In 1 case the larger cell gave no barrier. In one more the two cells' lowest sites were unlike structures, 2.8 eV apart.", "In 11 random cases on flat metals, a wider cell changed barriers by a mean of 0.01 eV (3% of their mean size) and at most 0.07 eV, and adsorption energies by a mean of 0.04 eV (1% of their mean size) and at most 0.11 eV. In one more the two cells' lowest sites were unlike structures, 1.1 eV apart."], "meanings": "An adsorption energy is from the clean slab and the free atom, and is negative where the atom binds. A barrier for hopping is the highest saddle on the lowest route that was found from the adatom's lowest site to a copy of it, less that site's energy. A structure counts as rearranged, and not as a site, if an atom of the slab has left its place, or if the adatom lies over 2 Å below where it would touch the slab from above (by covalent radii).", "energies_eV": {"barrier for hopping, in the easiest direction": {"RPBE": 0.036, "r²SCAN+rVV10": 0.045}, "adsorption energy": {"RPBE": -2.359, "r²SCAN+rVV10": -2.769}}, "rates_per_second": {"about": "At 25, 100, 250 and 400 °C, for crossing one copy of that saddle from the site that its barrier counts from, by transition-state theory with no tunnelling or recrossing. Every method takes RPBE's prefactors, which treat the adatom alone, on a held slab, as a quantum harmonic oscillator. The prefactors haven't been checked against measurements, and an error of 0.1 eV in a barrier changes a rate 49-fold at 25 °C and 5.6-fold at 400 °C.", "hopping, in the easiest direction": {"prefactor": "1.5e12, 1.5e12, 1.5e12, 1.5e12 (from vibrations of 2.0, 2.1 and 5.1 THz at the site, and 2.8 and 5.2 THz across the saddle)", "RPBE": "3.7e11, 4.9e11, 6.8e11, 8.1e11", "r²SCAN+rVV10": "2.6e11, 3.7e11, 5.6e11, 7.0e11"}}, "routes_in_RPBE": {"barrier for hopping, in the easiest direction": "Routes of this height span the whole plane. On the corrected potential one of them has 2 moves, of 1.4 and 1.4 Å, and advances by (1.2, 2.2) Å."}, "sites_and_saddles_in_RPBE": {"lowest site": {"place": "an fcc hollow (above no atom of the second layer)", "nearest_neighbours_A": "2 Ni at 2.47, 1 Ni at 2.48", "height_over_the_clean_slab's_outermost_atom_A": 1.99, "most_displaced_atom_of_the_slab": "Ni, by 0.03 Å", "adatom's_Bader_charge_e": 0.56, "adatom's_Hirshfeld_moment_muB_along_the_top_layer's": -4.26, "change_in_the_work_function_eV": -0.89, "atoms_around_the_adatom_A": "Cr 0.00 0.00 0.00; Ni -1.26 -0.74 -1.99; Ni 0.02 1.47 -1.99; Ni 1.29 -0.74 -1.99; Ni -2.49 1.44 -1.96; Ni 0.01 -2.90 -1.96; Ni 2.52 1.44 -1.96"}, "saddle of the hop": {"energy_over_the_lowest_site_eV": 0.036, "place": "a bridge", "nearest_neighbours_A": "2 Ni at 2.41, 1 Ni at 2.85", "height_over_the_clean_slab's_outermost_atom_A": 1.98, "most_displaced_atom_of_the_slab": "Ni, by 0.07 Å", "adatom's_Bader_charge_e": 0.56, "adatom's_Hirshfeld_moment_muB_along_the_top_layer's": -4.27, "change_in_the_work_function_eV": -0.86, "adatom's_rough_share_of_the_motion_along_the_path": 0.99, "atoms_around_the_adatom_A": "Cr 0.00 0.00 0.00; Ni -0.69 1.11 -2.02; Ni 0.62 -1.15 -2.02; Ni 1.82 1.05 -1.92; Ni -1.89 -1.09 -1.92; Ni 0.59 3.25 -1.96; Ni 3.11 -1.11 -1.96; Ni -3.18 1.07 -1.96; Ni -0.66 -3.29 -1.96; Ni 0.60 0.34 -4.02"}, "other site 1": {"energy_over_the_lowest_site_eV": 0.009, "place": "an hcp hollow (above an atom of the second layer)", "nearest_neighbours_A": "1 Ni at 2.47, 2 Ni at 2.48", "height_over_the_clean_slab's_outermost_atom_A": 1.98, "most_displaced_atom_of_the_slab": "Ni, by 0.03 Å", "adatom's_Bader_charge_e": 0.57, "adatom's_Hirshfeld_moment_muB_along_the_top_layer's": -4.25, "change_in_the_work_function_eV": -0.88, "atoms_around_the_adatom_A": "Cr 0.00 0.00 0.00; Ni -1.26 0.73 -1.99; Ni 0.02 -1.48 -1.99; Ni 1.29 0.73 -1.99; Ni -2.49 -1.45 -1.95; Ni 0.01 2.89 -1.95; Ni 2.52 -1.45 -1.95; Ni 0.01 0.00 -4.03"}}, "clean_surface": {"work_function_eV": {"RPBE": 4.86, "r²SCAN+rVV10": 4.98}, "top_layer's_d_band_centre_from_the_Fermi_level_eV": {"RPBE": {"Ni": -1.41}}, "largest_Hirshfeld_moment_of_an_atom_muB": {"RPBE": 0.71, "r²SCAN+rVV10": 0.84}}, "free_atom": {"moment_muB": {"RPBE": 6.0, "r²SCAN+rVV10": 6.0}}, "run_times": ["r²SCAN+rVV10 relaxation of a bulk metal in the DFT code (1 atoms): 9 s on 8 vCPUs (AMD EPYC).", "r²SCAN+rVV10 relaxation of a clean slab (64 atoms): 390 s on 16 vCPUs (AMD EPYC).", "RPBE relaxation of a bulk metal in the DFT code (1 atoms): 8 s on 8 vCPUs (AMD EPYC).", "RPBE relaxation of a clean slab, 2 runs (64 atoms): 31 to 157 s each on 16 vCPUs (AMD EPYC).", "search for sites and paths on the learned potential PET-OMat-S v1.0.0 (65 atoms): 83 s on 8 vCPUs (AMD EPYC).", "RPBE single points that steer the search in the DFT code, 3 runs (65 atoms): 152 to 229 s each on 16 vCPUs (AMD EPYC, Intel Xeon).", "search for sites and paths on the learned potential PET-OMat-S v1.0.0, corrected to the DFT points so far, 2 runs (65 atoms): 116 to 172 s each on 8 vCPUs (AMD EPYC).", "RPBE points that settle a minimum, and its search for lower states, in the DFT code, 2 runs (65 atoms): 199 to 248 s each on 16 vCPUs (AMD EPYC).", "RPBE points that settle a saddle, and its search for lower states, in the DFT code (65 atoms): 809 s on 16 vCPUs (Intel Xeon).", "RPBE single point of a clean slab, with the search for lower states, in the DFT code (64 atoms): 146 s on 16 vCPUs (AMD EPYC).", "RPBE states of a free atom in the DFT code (1 atoms): 10 s on 8 vCPUs (AMD EPYC).", "RPBE single points for the adatom's vibrations in the DFT code, 2 runs (65 atoms): 250 to 256 s each on 16 vCPUs (AMD EPYC).", "r²SCAN+rVV10 single point of a clean slab, with the search for lower states, in the DFT code (64 atoms): 299 s on 16 vCPUs (AMD EPYC).", "r²SCAN+rVV10 states of a free atom in the DFT code (1 atoms): 31 s on 8 vCPUs (AMD EPYC).", "r²SCAN+rVV10 points that settle a minimum, and its search for lower states, in the DFT code, 2 runs (65 atoms): 706 to 865 s each on 16 vCPUs (AMD EPYC, Intel Xeon).", "r²SCAN+rVV10 points that settle a saddle, and its search for lower states, in the DFT code (65 atoms): 715 s on 16 vCPUs (AMD EPYC)."]}